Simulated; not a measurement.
{"formula": "Hf4CuC3", "space_group": "P6_3/mmc", "property": "plasma frequency and Fermi velocity", "method": {"name": "r²SCAN", "program": "The DFT code and BoltzTraP2 26.3.1", "known_error": "In our tests on 28 metals, its plasma frequencies missed the measured ones by 13% in the median and were mostly too high, most of all in the magnets Fe and FeSn, at 1.7 and 2.6 times the measured."}, "notes": ["BoltzTraP2 interpolated the bands from 588 irreducible k-points. The sums over the Fermi surface are at 300 K, without spin–orbit coupling. The plasma frequency is Drude's, unscreened. All electrons are taken to have one mean free path λ, which isn't calculated. Correlations that make electrons heavier are left out."], "values": {"plasma_frequency_eV": 3.1, "rms_fermi_velocity_1e5_m_per_s": 3.6, "resistivity_times_mean_free_path_1e-16_ohm_m2": 19.8, "lowest_plasma_frequency_eV": 2.85, "highest_plasma_frequency_eV": 3.22, "resistivity_times_mean_free_path_along_best_axis_1e-16_ohm_m2": 18.0, "resistivity_times_mean_free_path_along_worst_axis_1e-16_ohm_m2": 25.0}, "structure": {"cell": {"a": 3.289, "c": 23.772}, "sites": [["Hf", "4e", 0, 0, 0.1651], ["Hf", "4f", "1/3", "2/3", 0.0547], ["Cu", "2c", "1/3", "2/3", 0.25], ["C", "2a", 0, 0, 0], ["C", "4f", "1/3", "2/3", 0.6145]], "relaxed_in": "r²SCAN", "starting_structure": "a calculated one from the Open Quantum Materials Database"}, "ground_state": {"method": "r²SCAN", "program": "dft", "energy_above_hull_meV_per_atom": 86, "magnetic_order": "none"}, "notes_on_the_results": {"notes": ["The plasma frequency is 3.22 eV in the ab plane and 2.85 along c, with a root mean square of 3.10. On their own k-mesh, these sums have 0.40 states per eV and atom at the Fermi level.", "The resistivity times λ is 18.0 × 10⁻¹⁶ Ω m² in the ab plane and 25.0 along c, with a harmonic mean of 19.8."]}, "run_times": {"this_property": ["r²SCAN single point with band energies, 7 runs (16 atoms, 288 k-points): from 18 s (bands at 88 k-points) to 71 s (bands at 320 k-points) on 16 vCPUs, summing to 5.0 min.", "BoltzTraP2, band interpolation and Boltzmann transport, 4 runs (16 atoms, 6 bands): from 4 s (48 irreducible k-points) to 6 s (588 irreducible k-points) on 4 vCPUs (Intel Xeon), summing to 18 s.", "Together these used 82 vCPU-minutes."]}}